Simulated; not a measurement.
{"formula": "TaNbVRu", "space_group": "F-43m", "property": "Mössbauer parameters", "of": {"nucleus": "99Ru"}, "method": {"name": "r²SCAN", "program": "dft", "known_error": "In our tests its isomer shifts missed 11 measured ones by 0.06 mm/s on average, of a range of 1.9."}, "notes": ["The parameters are for atoms at rest. Velocities are for the γ ray of 89.4 keV.", "The hyperfine field rests on the calculated magnetic order, leaves out its orbital and dipolar parts, which can be as large, and isn't given as a value. In our tests on two oxides, with parallel spins, it was 0.9 and 2.9 times the measured one.", "The isomer shift is against Ru metal, from the density at the nucleus by a straight line that is fitted to the measured shifts of 11 sites. Four of those are complex ions, which we calculated in salts of our own choice.", "The values leave out spin–orbit coupling.", "The remaining notes are on the crystal's structure and ground state.", "r²SCAN can give a metal moments that are too large, or that the real one lacks, and can choose the wrong order."], "values": {"sites": {"Ru": {"isomer_shift_mm_per_s": 0.16, "quadrupole_coupling_mm_per_s": 0, "contact_hyperfine_field_T": null}}}, "structure": {"cell": {"a": 6.301}, "sites": [["Ta", "4a", 0, 0, 0], ["Nb", "4b", 0.5, 0.5, 0.5], ["V", "4c", 0.25, 0.25, 0.25], ["Ru", "4d", 0.75, 0.75, 0.75]], "relaxed_in": "r²SCAN", "starting_structure": "a calculated one from the Alexandria database"}, "ground_state": {"method": "r²SCAN", "program": "dft", "energy_above_hull_meV_per_atom": 39, "magnetic_order": "ferromagnetic"}, "notes_on_the_results": {"notes": ["At Ru the calculation gives a contact hyperfine field of −3.4 T, counted as positive along the crystal's net spin moment.", "By Löwdin's projections, Ru's d orbitals hold 7.25 electrons. These counts move charge from anions to cations, so they compare only between sites with like neighbours, and to about 0.03 electron."]}, "run_times": {"this_property": ["r²SCAN single point with electric field gradients (4 atoms, 25×25×25 k-mesh, spin-polarised): 59 s on 16 vCPUs (AMD EPYC).", "r²SCAN single point with electric field gradients (4 atoms, 18×18×18 k-mesh, spin-polarised): 74 s on 4 vCPUs (AMD EPYC).", "r²SCAN single point (4 atoms, 3,456 k-points, spin-polarised): 54 s on 4 vCPUs (AMD EPYC).", "Together these used 24 vCPU-minutes."]}}